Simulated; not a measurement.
{"formula": "BaW2TeO9", "space_group": "P2_1", "property": "Pockels effect", "method": {"name": "r²SCAN perturbation theory for χ⁽²⁾, the Raman tensors, the Born charges and the vibrations at Γ, in a clamped cell at 0 K and at low optical frequency", "program": "The DFT code, with our own scripts for combining those by Veithen, Gonze and Ghosez's formula", "known_error": "In our tests on ten bulk crystals with gaps over 1.5 eV in r²SCAN, a main entry was typically 16% from the measured one and 0.6 to 1.3 times it, but three or four times off against films of AlN and GaN, and other entries were rougher."}, "notes": ["r is in Voigt's notation, with x, y and z along a, b and c. Symmetry gives the entries that aren't listed, and all change sign in the inverted crystal.", "Each largest value is over all polarisations of the light and directions of the field. The field's sense, which isn't given, is the one that makes r positive, and its parts' signs follow that.", "A field E changes the refractive index n by −n³rE/2.", "The electrons' and the ions' parts are given for the six largest entries only.", "The values leave out spin–orbit coupling.", "The remaining notes are on the crystal's structure and ground state.", "A real form can lie above another if it is made at high pressure or temperature. DFT can also misrank two forms, as r²SCAN puts rutile above anatase, and hcp Co above bcc.", "In a wide-gap oxide of Ti, V, Nb, Ta, Mo or W, the gap in r²SCAN is typically 0 to 15% below the measured edge of absorption, by our tests."], "caution": "The crystal's structure or ground state is in some doubt; see the notes after the results.", "values": {"largest_r_pm_per_V": 5.83, "largest_n3r_pm_per_V": 46.4, "largest_n3r_over_the_permittivity_along_the_field_pm_per_V": 2.21, "of_the_largest_r": {"light_polarised": "at θ = 46° from z and φ = 180° from x", "field": "along b", "electrons_part_pm_per_V": 0.51, "ions_part_pm_per_V": 5.32, "clamped_permittivity_along_the_field": 21.0, "vibrations_that_give_most": [{"frequency_cm-1": 176, "part_pm_per_V": 1.94, "kinetic_energy": "65% on O, 23% on Te and 10% on W"}, {"frequency_cm-1": 228, "part_pm_per_V": 1.33, "kinetic_energy": "75% on O and 18% on W"}]}, "r_pm_per_V": {"r12": 3.63, "r32": 3.47, "r22": 2.57, "r52": -2.28, "r41": -1.47, "r43": 1.2, "r61": 0.49, "r63": 0.07}, "electrons_parts_pm_per_V": {"r12": -0.1, "r32": 0.51, "r22": 0.2, "r52": -0.32, "r41": -0.29, "r43": 0.45}, "ions_parts_pm_per_V": {"r12": 3.73, "r32": 2.97, "r22": 2.37, "r52": -1.96, "r41": -1.18, "r43": 0.75}, "refractive_indices_for_light_polarised": {"at θ = 18° from z and φ = 180° from x": 1.983, "at θ = 72° from z and φ = 0° from x": 2.038, "along b": 2.097}}, "structure": {"cell": {"a": 5.518, "b": 7.471, "c": 8.914, "beta": 90.38}, "sites": [["Ba", "2a", 0.2339, 0, 0.4372], ["W", "2a", 0.2797, 0.5201, 0.2638], ["W", "2a", 0.2777, 0.6985, 0.8243], ["Te", "2a", 0.1231, 0.2588, 0.9134], ["O", "2a", 0.0117, 0.144, 0.7037], ["O", "2a", 0.0399, 0.4813, 0.8289], ["O", "2a", 0.0494, 0.3413, 0.1254], ["O", "2a", 0.2074, 0.6779, 0.0564], ["O", "2a", 0.2123, 0.7195, 0.6314], ["O", "2a", 0.2692, 0.3719, 0.416], ["O", "2a", 0.4668, 0.9047, 0.8562], ["O", "2a", 0.4826, 0.0463, 0.1712], ["O", "2a", 0.478, 0.6844, 0.3334]], "relaxed_in": "r²SCAN", "starting_structure": "a measured one from the Crystallography Open Database"}, "ground_state": {"method": "r²SCAN", "program": "dft", "energy_above_hull_meV_per_atom": 8, "magnetic_order": "none"}, "notes_on_the_results": {"notes": ["The electrons' response keeps r²SCAN's own gap, which is about 3.7 eV on its k-mesh, though a mesh can miss the band edges. The cell is clamped, as above its acoustic resonances, so the part that a piezoelectric strain adds is left out.", "The product n³r is largest for about the same light and field as r.", "The ratio of n³r to the clamped permittivity along the field is largest for about the same light and field as r.", "The remaining notes are on the crystal's structure and ground state.", "The crystal lies 8 meV per atom above another structure of this formula, in space group Pnma."]}, "run_times": {"this_property": ["r²SCAN DFPT Raman tensors and χ⁽²⁾ with their ground state (26 atoms, 18 k-points, 36-point k-mesh for the density and further k-points of its own for the field's response): 2.0 min on 16 vCPUs (AMD EPYC).", "r²SCAN DFPT Γ-point phonons, permittivity and Born charges with their ground state (26 atoms, 24 k-points, further k-points of its own for the field's response): 88 s on 16 vCPUs (AMD EPYC).", "Together these used 56 vCPU-minutes."]}}